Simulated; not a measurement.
{"formula": "CsBrF4", "space_group": "Immm", "property": "large polarons", "method": {"name": "r²SCAN, by Fröhlich's model and Feynman's solution of it, from the band masses, the Born charges and the vibrations at Γ", "program": "dft", "known_error": "In our tests on six simple semiconductors and halides, the electrons' coupling lay within 20% of the value that follows from measurements in five (listed by Devreese, arXiv:cond-mat/0004497) and was half of it in CuCl (whose measured phonon we took from memory), and holes, edges of d or f bands and compounds of Pb, Bi or Po weren't tested."}, "notes": ["Spin–orbit coupling is left out. Where an edge is made of the levels of Br, other than s levels, it can change that carrier's mass severalfold, and the other values change with the mass.", "Masses are in electron masses, at the polar phonons' energy from each band edge, and α is the Fröhlich coupling. The model leaves out short-range forces, which can trap a carrier whatever its α.", "Here k is in the reciprocal vectors of the cell that is given.", "The remaining notes are on the crystal's structure and ground state.", "The gap of a halide in r²SCAN is typically 25 to 35% too narrow, by our tests."], "caution": "Some of these results are doubtful; see the notes after them.", "structure": {"cell": {"a": 5.538, "b": 6.924, "c": 12.302}, "sites": [["Cs", "4i", 0, 0, 0.2164], ["Br", "2b", 0, 0.5, 0.5], ["Br", "2d", 0.5, 0, 0.5], ["F", "4g", 0, 0.2247, 0], ["F", "4j", 0.5, 0, 0.3436], ["F", "8l", 0, 0.308, 0.3881]], "relaxed_in": "r²SCAN", "starting_structure": "a calculated one from the Materials Project"}, "values": {"electron_frohlich_coupling": null, "electron_polaron_binding_meV": null, "electron_polaron_mass_m_e": null, "hole_frohlich_coupling": 13.8, "hole_polaron_binding_meV": null, "hole_polaron_mass_m_e": null, "mean_longitudinal_polar_phonon_meV": 28}, "ground_state": {"method": "r²SCAN", "program": "dft", "energy_above_hull_meV_per_atom": 0, "magnetic_order": "none"}, "notes_on_the_results": {"notes": ["ε∞ is 2.45 and ε₀ is 6.65, and 1/ε∞ − 1/ε₀, as a mean over directions, is 0.259. The longitudinal polar modes that screen most lie between 10 and 69 meV. One mean stands for them only roughly.", "Electrons, at Γ: the conductivity mass is 4.1, and α uses ⟨√m⟩² = 4.3. Summed over the polar modes, α is 13.10, and with a mean phonon of 28 meV the length √(ħ/2mω) is 5.7 Å. The polaron is bound by 580 meV, and its mass is 2000. The polaron's binding and mass are unsure, since so strongly coupled a carrier may well trap itself and hop, which a large polaron's model doesn't describe. None of these numbers for the electrons counts as a value, since in r²SCAN another valley at the zone-boundary point k = (0, 0, 1), or a flat stretch of the band, lies within 0.05 eV of their edge, and the model leaves that out.", "Holes, at the zone-boundary point k = (0, 0, 1): the conductivity mass is 3.9, and α uses ⟨√m⟩² = 5.3. Summed over the polar modes, α is 13.83, and with a mean phonon of 29 meV the length √(ħ/2mω) is 5.0 Å. The polaron is bound by 677 meV, and its mass is 9300. With the band's anisotropy, the coupling is taken to add to the polaron's mass as α = 19.23 would in a round band. By direction and band, the masses run from about 2.3 to 84 or more, so one mass stands for them only roughly. The polaron's binding and mass count as no value, since so strongly coupled a carrier may well trap itself and hop, which a large polaron's model doesn't describe."]}, "run_times": {"this_property": ["r²SCAN DFPT Γ-point phonons, permittivity and Born charges with their ground state (12 atoms, 48 k-points, further k-points of its own for the field's response): 31 s on 16 vCPUs (Intel Xeon).", "r²SCAN single point with band energies, 4 runs (12 atoms, 48 k-points): from 5 s (bands at 4 k-points) to 24 s (bands at 56 k-points) on 4 vCPUs, summing to 59 s.", "Together these used 12 vCPU-minutes."]}}